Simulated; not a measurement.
{"formula": "YMnNiSi2", "space_group": "I-4m2", "property": "magnetocrystalline anisotropy and orbital moments", "method": {"name": "r²SCAN with spin–orbit coupling, in the projected form, by second variation, summed by tetrahedra", "program": "dft", "known_error": "On 20 ferromagnetic metals in our tests, given their measured structures and orders, it had the measured easy direction for 16 and the anisotropy constant within a factor of two for 10, but another order can reverse its sign. r²SCAN has no unique form for spins that can tilt. On 60 random magnets with small cells, in the DFT code but with smearing, older PAW data and coarser k-meshes, the spin–orbit part in its multicollinear form, which we trust less, differed from the projected form's by a median of 21%, and had the other sign for 6. In the projected form, second variation came within 10% of self-consistent runs for 56 of the 58 of those that had both."}, "notes": ["The anisotropy is for 0 K, and includes the dipolar energy. We haven't tested the orbital moments against measurements.", "The remaining notes are on the crystal's structure and ground state.", "r²SCAN can give a metal moments that are too large, or that the real one lacks, and can choose the wrong order."], "structure": {"cell": {"a": 3.963, "c": 10.072}, "sites": [["Y", "2a", 0, 0, 0], ["Mn", "2c", 0, 0.5, 0.25], ["Ni", "2d", 0, 0.5, 0.75], ["Si", "4e", 0, 0, 0.3815]], "relaxed_in": "r²SCAN", "starting_structure": "a calculated one from the Open Quantum Materials Database"}, "values": {"anisotropy_constant_MJ_per_m3": -0.5, "anisotropy_energy_meV_per_magnetic_atom": -0.25, "easy_plane_at_right_angles_to": "c", "direction_is_clear_of_the_k_point_error": true, "field_that_turns_it_out_of_the_plane_T": 2.2, "spin_magnetisation_T": 0.58, "orbital_moments_μB": {"spins along c": {"Mn": 0.014, "Ni": 0.023}, "spins along a": {"Mn": 0.017, "Ni": 0.028}}}, "ground_state": {"method": "r²SCAN", "program": "dft", "energy_above_hull_meV_per_atom": 13, "magnetic_order": "ferromagnetic"}, "notes_on_the_results": {"notes": ["Spin–orbit coupling is added to the collinear state by second variation. In r²SCAN the spin moments within atomic spheres are Y 0.05, Mn 3.33, Ni 0.39, Si −0.04 μB. The magnetic atoms are taken to be those of Mn.", "The spins lie in the plane at right angles to c. Along c they cost 0.247 meV per magnetic atom more, so K = −0.50 MJ/m³, to within about 0.01 from the k-points and how they are summed.", "In meV per magnetic atom, the energy along a less that along c is made of −0.204 from spin–orbit coupling in second variation with smearing, −0.015 from removing the smearing and −0.028 from the dipolar fields between the atoms (without a sample's shape). Half the change in each element's spin–orbit energy is Y −0.039, Mn −0.028, Ni −0.141, Si +0.008. That splits what two elements cause together equally between them, and would add up to the first part if second order were exact.", "Orbital moments are means over a site's atoms, projected on orthogonalised (Löwdin) atomic orbitals, in second variation, and positive where parallel to the atom's spin.", "As a magnet it has no easy axis, and so no magnetic hardness.", "The dipolar part is summed over the spin density of the run without spin–orbit coupling. It leaves out each atom's field on itself, taking an atom to be all the points that lie nearest to it. With touching spheres as the atoms, it would be −0.025 meV per magnetic atom, in place of −0.028.", "In its projected form, r²SCAN sees the spin density only along the direction that is being tested, so a tilt of the spins away from that direction has no exchange field.", "The finest k-mesh has 4,096 points. The directions' energies are summed on it by tetrahedra, which have no smearing but converge more slowly with the k-mesh. The density, the spin and orbital moments and the elements' shares have a Gaussian smearing of 0.1 eV. The PAW data and the cutoff, of 528 eV, are the defaults of the DFT code."]}, "run_times": {"this_property": ["r²SCAN single point (5 atoms, 512 k-points, spin-polarised): 14 s on 4 vCPUs (Intel Xeon).", "NumPy and SciPy, dipolar sum over the spin density: 2 s on 4 vCPUs (Intel Xeon).", "r²SCAN single point with force-theorem magnetic anisotropy, continued from the converged state, 2 runs (5 atoms, 512 k-points, spin-polarised): 35 s and 1.7 min (4,096-point k-mesh for the non-self-consistent bands) on 4 vCPUs (Intel Xeon).", "Together these used 10 vCPU-minutes."]}}